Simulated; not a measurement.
{"title": "SiH₂Cl₂(g) + H* → SiH₂Cl* + HCl(g), at a surface Si atom on H-covered 3C-SiC(001)-2×1", "sort": "exchange with a surface group", "process": "epitaxy on 3C-SiC from the vapour, or its doping, pretreatment or contamination", "equation": "SiH₂Cl₂(g) + H* → SiH₂Cl* + HCl(g)", "surface": "H-covered 3C-SiC(001)-2×1: rows of dimers, eight to a cell, on the face that ends in Si. Each dangling bond bears H. The site is a surface Si atom. In the equation, * marks a group on the surface.", "molecules": ["dichlorosilane"], "series": [{"series": "exchange with a surface group, as the crystal changes (reaction: SiH₂Cl₂(g) + H* → SiH₂Cl* + HCl(g); face: (001)-2×1; cover of the other sites: H)", "what_changes": "the crystal", "here": "3C-SiC, at a surface Si atom"}, {"series": "exchange with a surface group, as the reaction changes (crystal: 3C-SiC; face: (001)-2×1; cover of the other sites: H; at a surface Si atom)", "what_changes": "the reaction", "here": "SiH₂Cl₂(g) + H* → SiH₂Cl* + HCl(g)"}], "method": {"slab": "The slab has 7 atomic layers, and was built at the bulk's r²SCAN+rVV10 lattice constants. Its lowest two layers are held, as is the underside's ending of H on dimers. The top's reconstruction and cover were chosen, and weren't tested against others. For this record DFT relaxed all but the 48 held atoms of the slab's 144 (Si₆₄C₄₈H₃₂), in a periodic cell of 12.31 by 12.31 Å at 90° (1.52 nm²) that is 27.5 Å high.", "dft": "Plane-wave PAW DFT in our DFT code, with a cutoff of 510 eV (around which the plane waves fade out), a 2×2 mesh of k-points shifted from Γ by 0.5 and 0.5 of a step, Gaussian smearing of 0.02 eV and a dipole correction. Each gas is one molecule in a box, at the same cutoff. Structures were converged on r²SCAN+rVV10's own forces, to 0.03 eV/Å unless a doubt says otherwise, by our optimiser, in which a learned potential only chooses the next point. Each energy is then a single point with a search for lower electronic states, magnetic ones included. The values in HSE06-D3(BJ), rev-vdW-DF2, RPBE and ωB97M-V are such single points on r²SCAN+rVV10's structures, and not those methods' own minima or saddles. RPBE has no dispersion term, so can put a state that dispersion binds, as it does a large adsorbed molecule, far too high.", "search": "Paths were searched with the potential PET-MAD (PET-MAD-S 1.6, learned from r²SCAN without spin), with D3(BJ) added. From 2 choices of reacting atoms it relaxed 112 poses with the bonds half made, tried to climb from 16 of them to saddles, and drove the bonds from 10 other starts, and found 14 paths, repeats included. The choices were of these sorts: the two bonds swap partners; the molecule's Si atom gives one of its own H atoms to the leaving group, and takes the surface's. 3 of the lowest paths were then tried in DFT. The record gives one that runs downhill from the gas if there is one, and otherwise the lowest, preferring those without side reactions. Each saddle has a negative curvature in DFT, and was followed down on both sides. A lower path, or another reaction altogether, may exist. Any barrier between the gas and the path's start wasn't searched for in DFT.", "zero_point_terms": "They are harmonic, from the vibrations of 13 atoms at and around the reacting bonds, with all the others held. Each is for r²SCAN+rVV10's own states, and needn't suit a method whose value is between others.", "warnings": "The optimiser's points go through the program's interface for dynamics, which can warn of a trajectory's energy whenever the search jumps to an unrelated structure. A real change of electronic state at a given structure shows against its single point, and is then listed as a doubt."}, "known_errors": ["This sort of step hasn't been checked against measurements. Where 17 of our saddles' energies from the gas were set against experiments, mostly for small molecules on silicon and metals, r²SCAN+rVV10 was off by 0.38 eV on average (70% of their mean size), and too low in 16. On the same structures the error was 0.30 eV (55%) in rev-vdW-DF2, 0.28 eV (51%) in RPBE.", "In 94 random steps of this kind, a second search with two to four times the tries found a path more than 0.1 eV lower, or one with no barrier, in 6, where barriers averaged 1.0 eV. Six slower ones hadn't ended, and neither search can find a mechanism that wasn't among its routes.", "On our structures, mostly of non-metals, VASP's single points repeated 133 of r²SCAN+rVV10's barriers to 0.008 eV on average (1% of their mean size), and 159 reaction energies to 0.012 eV (1%). A finer k-mesh moved such values by under 0.01 eV on average (under 1%), and by 0.17 eV at most.", "Energies are electronic ones, extrapolated to no smearing, with no zero-point, thermal or entropy terms and no spin–orbit coupling. They hold for this slab and coverage, and the slab's size wasn't varied for this case."], "reacting_bonds": {"site_and_mechanism": "the two bonds swap partners", "bonds_to_form": ["Si145–Si11", "Cl146–H143"], "bonds_to_break": ["Si145–Cl146", "Si11–H143"]}, "outcome": "One saddle was found on the path.", "values": [{"quantity": "barrier", "definition": "The energy of the saddle less that of the adsorbed complex. The path itself starts 0.06 eV above the latter, and no barrier between those two was calculated.", "eV": {"r²SCAN+rVV10": 2.61, "HSE06-D3(BJ)": 2.56, "rev-vdW-DF2": 2.47, "RPBE": 2.83, "ωB97M-V": 2.9}, "agreement": "The slab's 4 methods with dispersion span 0.43 eV, or 16% of r²SCAN+rVV10's value.", "zero_point_term_to_add_eV": {"r²SCAN+rVV10": -0.09}}, {"quantity": "saddle's energy from the gas", "definition": "The energy of the saddle less that of the reactants apart. It's negative where the saddle lies below the gas's level.", "eV": {"r²SCAN+rVV10": 2.3, "HSE06-D3(BJ)": 2.13, "rev-vdW-DF2": 2.18, "RPBE": 3.04, "ωB97M-V": 2.51}, "agreement": "The slab's 4 methods with dispersion agree on the sign, and span 0.38 eV, or 17% of r²SCAN+rVV10's value. RPBE, without dispersion, has the same sign as r²SCAN+rVV10.", "zero_point_term_to_add_eV": {"r²SCAN+rVV10": -0.07}}, {"quantity": "reverse barrier", "definition": "The energy of the saddle less that of the path's end.", "eV": {"r²SCAN+rVV10": 1.52, "HSE06-D3(BJ)": 1.65, "rev-vdW-DF2": 1.49, "RPBE": 1.78, "ωB97M-V": 1.75}, "agreement": "The slab's 4 methods with dispersion span 0.26 eV, or 17% of r²SCAN+rVV10's value.", "zero_point_term_to_add_eV": {"r²SCAN+rVV10": -0.04}}, {"quantity": "largest rise", "definition": "Each method's own largest rise from one state to a later one, between the reactants and the products, among the states that it calculated. In r²SCAN+rVV10 it's from the adsorbed complex to the saddle.", "eV": {"r²SCAN+rVV10": 2.61, "HSE06-D3(BJ)": 2.56, "rev-vdW-DF2": 2.47, "RPBE": 3.04, "ωB97M-V": 2.9}, "agreement": "The slab's 4 methods with dispersion span 0.43 eV, or 16% of r²SCAN+rVV10's value.", "zero_point_term_to_add_eV": {"r²SCAN+rVV10": -0.09}}, {"quantity": "adsorption energy", "definition": "The energy of the adsorbed complex less that of the reactants apart. It's negative where the gas binds, before it reacts. Only places near the reacting sites were searched.", "eV": {"r²SCAN+rVV10": -0.31, "HSE06-D3(BJ)": -0.44, "rev-vdW-DF2": -0.29, "RPBE": 0.21, "ωB97M-V": -0.39}, "agreement": "The slab's 4 methods with dispersion agree on the sign, and span 0.15 eV, or 48% of r²SCAN+rVV10's value. RPBE, without dispersion, has the opposite sign to r²SCAN+rVV10.", "zero_point_term_to_add_eV": {"r²SCAN+rVV10": 0.02}}, {"quantity": "reaction energy", "definition": "The energy of the products apart less that of the reactants apart. It's negative where the step releases energy. The surface after was relaxed from this path's end, and may not be in its lowest form.", "eV": {"r²SCAN+rVV10": 0.85, "HSE06-D3(BJ)": 0.58, "rev-vdW-DF2": 0.76, "RPBE": 1.12, "ωB97M-V": 0.82}, "agreement": "The slab's 4 methods with dispersion agree on the sign, and span 0.27 eV, or 32% of r²SCAN+rVV10's value. RPBE, without dispersion, has the same sign as r²SCAN+rVV10.", "zero_point_term_to_add_eV": {"r²SCAN+rVV10": -0.06}}, {"quantity": "reaction energy before anything leaves", "definition": "The energy of the path's end less that of the reactants apart.", "eV": {"r²SCAN+rVV10": 0.78, "HSE06-D3(BJ)": 0.47, "rev-vdW-DF2": 0.69, "RPBE": 1.26, "ωB97M-V": 0.76}, "agreement": "The slab's 4 methods with dispersion agree on the sign, and span 0.31 eV, or 40% of r²SCAN+rVV10's value. RPBE, without dispersion, has the same sign as r²SCAN+rVV10.", "zero_point_term_to_add_eV": {"r²SCAN+rVV10": -0.03}}, {"quantity": "desorption energy of what leaves", "definition": "The energy of the products apart less that of the path's end. It includes the surface's relaxation afterwards, and no barrier to it was searched for.", "eV": {"r²SCAN+rVV10": 0.07, "HSE06-D3(BJ)": 0.1, "rev-vdW-DF2": 0.07, "RPBE": -0.14, "ωB97M-V": 0.06}, "agreement": "The slab's 4 methods with dispersion agree on the sign, and span 0.04 eV. RPBE, without dispersion, has the opposite sign to r²SCAN+rVV10.", "zero_point_term_to_add_eV": {"r²SCAN+rVV10": -0.03}}], "rate_constants": {"about": "log₁₀ of rates in s⁻¹ over one saddle at one site, by harmonic transition-state theory. Each takes its method's energies, and r²SCAN+rVV10's quantum vibrations of the atoms that the zero-point terms cover, with those under 50 cm⁻¹ raised to that. The spread is that of the methods with dispersion. It isn't the whole error, since tunnelling, other paths, anharmonic motion and the other atoms' entropy are left out. None is given where a barrier is too low for the theory, or from a molecule that the method binds by under 3kT. They haven't been checked against measurements, and aren't rates of growth or etching.", "tables": [{"of": "From the gas over the saddle. It's for a free site and an ideal gas at 1 Torr, and holds while adsorbed molecules mostly desorb again. None is given where they would mostly fill the site.", "rates": [{"celsius": 1100, "log10_per_second": {"r²SCAN+rVV10": -6.1, "HSE06-D3(BJ)": -5.5, "rev-vdW-DF2": -5.7, "RPBE": -8.8, "ωB97M-V": -6.9}, "spread_in_decades": 1.4}, {"celsius": 1350, "log10_per_second": {"r²SCAN+rVV10": -4.7, "HSE06-D3(BJ)": -4.1, "rev-vdW-DF2": -4.3, "RPBE": -7.0, "ωB97M-V": -5.3}, "spread_in_decades": 1.2}, {"celsius": 1600, "log10_per_second": {"r²SCAN+rVV10": -3.6, "HSE06-D3(BJ)": -3.1, "rev-vdW-DF2": -3.3, "RPBE": -5.6, "ωB97M-V": -4.2}, "spread_in_decades": 1.1}]}, {"of": "From the adsorbed complex over the saddle. The molecule can desorb instead, so this doesn't rank gases by how readily they react.", "rates": [{"celsius": 1100, "log10_per_second": {"r²SCAN+rVV10": null, "HSE06-D3(BJ)": 3.4, "rev-vdW-DF2": null, "RPBE": null, "ωB97M-V": 2.2}}]}]}, "states": {"about": "All of these are r²SCAN+rVV10's, unless a key names another method. An atom's number is its place in the cell, and a bonded neighbour is any atom within about 1.3 times the sum of the covalent radii, which at a saddle can be a mere contact. Energies count from the surface before the step, with any arriving gas far away. An imaginary wavenumber is from DFT's curvature along a direction that the optimiser's model gave, so its size is a lower limit. Stiff vibrations are the harmonic ones above 1300 cm⁻¹, of the atoms around the reacting bonds alone. Bader's charges are left out where their basins were doubtful, and on a slab with covalent bonds between like atoms, where their signs can mislead. Löwdin's are on another scale, and are too positive by the electrons that their orbitals miss, as their mean shows. A slab's gap and edges are those of the whole thin slab at its k-points, surface states and underside included, so they aren't the material's own. Those points omit Γ, so they can overstate even the slab's gap, and serve only to compare states. Where a molecule has no bound empty level, its LUMO is a state of its box. The dipole is the whole cell's, and is positive where its positive end is on top.", "in_order": [{"state": "the surface before the step", "is": "a minimum", "lengths_Å": {"Si11–H143": 1.49}, "stiff_vibrations_per_cm": [2198, 2204], "bonded_neighbours_Å": {"Si11": "H143 1.49, C27 1.89, C23 1.89, Si12 2.38", "H143": "Si11 1.49"}, "loewdin_charges_e": {"Si11": 0.65, "H143": -0.08, "mean of all atoms": 0.04}, "gap_eV": {"r²SCAN+rVV10": 2.49, "HSE06-D3(BJ)": 3.03}, "band_edges_from_the_vacuum_eV": {"r²SCAN+rVV10": {"highest_filled": -5.5, "lowest_empty": -3.01}, "HSE06-D3(BJ)": {"highest_filled": -5.82, "lowest_empty": -2.79}}, "dipole_e_Å": 0.13}, {"state": "the arriving gas", "is": "a molecule of SiH₂Cl₂", "lengths_Å": {"Si145–Cl146": 2.04}, "stiff_vibrations_per_cm": [2268, 2280], "bonded_neighbours_Å": {"Si145": "H148 1.47, H149 1.47, Cl146 2.04, Cl147 2.04", "Cl146": "Si145 2.04"}, "loewdin_charges_e": {"Si145": 0.97, "Cl146": -0.24, "mean of all atoms": 0.07}, "homo_lumo_gap_eV": {"r²SCAN+rVV10": 7.38, "HSE06-D3(BJ)": 8.03}}, {"state": "the adsorbed complex", "is": "a minimum off the path, the lowest that was found with the gas whole, which may lie at another site", "energy_eV": -0.31, "lengths_Å": {"Si145–Cl146": 2.04, "Si145–H144": 3.01, "Si145–Si12": 3.98}, "stiff_vibrations_per_cm": [2200, 2213, 2260, 2276], "bonded_neighbours_Å": {"Si12": "H144 1.48, C24 1.88, C28 1.88, Si11 2.38", "H144": "Si12 1.48", "Si145": "H149 1.47, H148 1.47, Cl147 2.04, Cl146 2.04", "Cl146": "Si145 2.04"}, "loewdin_charges_e": {"Si12": 0.65, "H144": -0.09, "Si145": 0.95, "Cl146": -0.23, "mean of all atoms": 0.04}, "gap_eV": {"r²SCAN+rVV10": 2.49, "HSE06-D3(BJ)": 3.03}, "dipole_e_Å": 0.16}, {"state": "the path's start", "is": "a minimum", "energy_eV": -0.25, "lengths_Å": {"Si145–Si11": 4.08, "Cl146–H143": 3.33, "Si145–Cl146": 2.05, "Si11–H143": 1.49}}, {"state": "the saddle", "is": "a saddle", "energy_eV": 2.3, "lengths_Å": {"Si145–Si11": 2.78, "Cl146–H143": 1.82, "Si145–Cl146": 2.88, "Si11–H143": 1.79}, "angles_deg": {"Cl146–Si145–Si11": 72, "H143–Si11–Si145": 35, "Si145–Cl146–H143": 32, "Si11–H143–Cl146": 136}, "imaginary_wavenumber_per_cm": 734, "stiff_vibrations_per_cm": [1591, 2262, 2265, 2286], "bonded_neighbours_Å": {"Si11": "H143 1.79, C23 1.87, C27 1.87, Si12 2.36, Si145 2.78", "H143": "Si145 1.65, Si11 1.79", "Si145": "H149 1.47, H148 1.47, H143 1.65, Cl147 2.03, Si11 2.78", "Cl146": "none"}, "loewdin_charges_e": {"Si11": 0.66, "H143": 0.04, "Si145": 0.79, "Cl146": -0.47, "mean of all atoms": 0.04}, "gap_eV": {"r²SCAN+rVV10": 2.46, "HSE06-D3(BJ)": 3.01}, "dipole_e_Å": -0.27}, {"state": "the path's end", "is": "a minimum", "energy_eV": 0.78, "lengths_Å": {"Si145–Si11": 2.37, "Cl146–H143": 1.29, "Si145–Cl146": 4.23, "Si11–H143": 4.45}, "stiff_vibrations_per_cm": [2194, 2222, 2242, 2804], "bonded_neighbours_Å": {"Si11": "C23 1.89, C27 1.90, Si145 2.37, Si12 2.39", "H143": "Cl146 1.29", "Si145": "H148 1.48, H149 1.49, Cl147 2.08, Si11 2.37", "Cl146": "H143 1.29"}, "loewdin_charges_e": {"Si11": 0.49, "H143": 0.25, "Si145": 0.58, "Cl146": -0.21, "mean of all atoms": 0.04}, "gap_eV": {"r²SCAN+rVV10": 2.49, "HSE06-D3(BJ)": 3.04}, "dipole_e_Å": -0.12}, {"state": "the surface after the step", "is": "a minimum", "lengths_Å": {"Si145–Si11": 2.37}, "stiff_vibrations_per_cm": [2224, 2225, 2240], "bonded_neighbours_Å": {"Si11": "C27 1.90, C23 1.90, Si145 2.37, Si12 2.39", "Si145": "H148 1.48, H149 1.48, Cl147 2.08, Si11 2.37"}, "loewdin_charges_e": {"Si11": 0.49, "Si145": 0.58, "mean of all atoms": 0.04}, "gap_eV": {"r²SCAN+rVV10": 2.49, "HSE06-D3(BJ)": 3.03}, "band_edges_from_the_vacuum_eV": {"r²SCAN+rVV10": {"highest_filled": -5.73, "lowest_empty": -3.24}, "HSE06-D3(BJ)": {"highest_filled": -6.06, "lowest_empty": -3.03}}, "dipole_e_Å": -0.06}, {"state": "the leaving gas", "is": "a molecule of HCl", "lengths_Å": {"Cl146–H143": 1.28}, "stiff_vibrations_per_cm": [2971], "bonded_neighbours_Å": {"H143": "Cl146 1.28", "Cl146": "H143 1.28"}, "loewdin_charges_e": {"H143": 0.28, "Cl146": -0.19, "mean of all atoms": 0.05}, "homo_lumo_gap_eV": {"r²SCAN+rVV10": 7.77, "HSE06-D3(BJ)": 8.29}}]}, "structures": {"about": "Positions in Å of the reacting groups and the atoms that hold them, with the vacuum along +z. The slab is periodic in its plane, so two bonded atoms may be printed a cell apart. The minima and saddles are r²SCAN+rVV10's.", "the path's start": "Si11 6.51 6.15 13.78; Si12 8.89 6.15 13.79; C23 6.18 4.61 12.76; C27 6.18 7.70 12.76; H143 5.77 6.15 15.07; Si145 6.28 6.37 17.84; Cl146 7.72 7.70 17.28; Cl147 6.23 6.24 19.88; H148 4.97 6.87 17.38; H149 6.62 5.05 17.30", "the saddle": "Si11 6.57 6.14 13.77; Si12 8.94 6.14 13.80; C23 6.16 4.60 12.80; C27 6.17 7.70 12.81; H143 6.56 6.70 15.47; Si145 5.68 5.61 16.35; Cl146 7.67 7.70 16.53; Cl147 4.59 6.80 17.58; H148 4.71 4.66 15.78; H149 6.80 4.90 16.99", "the path's end": "Si11 6.51 6.14 13.82; Si12 8.90 6.15 13.78; C23 6.18 4.60 12.76; C27 6.16 7.70 12.79; H143 8.00 7.67 17.72; Si145 5.92 5.74 16.08; Cl146 9.28 7.61 17.85; Cl147 5.69 7.48 17.21; H148 4.73 4.92 16.37; H149 7.11 5.06 16.66"}, "run_times": ["relaxations with the learned potential PET-MAD and D3(BJ) (144 atoms): 103 s on 8 vCPUs (AMD EPYC).", "search for the step's paths with the learned potential PET-MAD and D3(BJ) (149 atoms): 4,103 s on 16 vCPUs (AMD EPYC).", "r²SCAN+rVV10 relaxation in our DFT code, with the learned potential PET-MAD choosing the steps, 5 runs (144 to 149 atoms): 55 to 358 s each on 16 vCPUs (AMD EPYC, Intel Xeon).", "r²SCAN+rVV10 single point in our DFT code, with a search for lower electronic states, 8 runs (144 to 149 atoms): 107 to 304 s each on 16 vCPUs (AMD EPYC, Intel Xeon, Intel Xeon 6975P-C).", "r²SCAN+rVV10 relaxation of a molecule in our DFT code, with the learned potential PET-MAD choosing the steps, 2 runs (2 to 5 atoms): 14 to 17 s each on 8 vCPUs (AMD EPYC).", "r²SCAN+rVV10 single point of a molecule in our DFT code, with a search for lower electronic states, 2 runs (2 to 5 atoms): 21 s each on 8 vCPUs (AMD EPYC, AMD EPYC 9755).", "r²SCAN+rVV10 search for saddles and their ends in our DFT code, with the learned potential PET-MAD choosing the steps (149 atoms): 925 s on 16 vCPUs (AMD EPYC).", "rev-vdW-DF2 single point of a molecule in our DFT code, with a search for lower electronic states, 2 runs (2 to 5 atoms): 11 to 16 s each on 8 vCPUs (AMD EPYC, AMD EPYC 9755).", "RPBE single point of a molecule in our DFT code, with a search for lower electronic states, 2 runs (2 to 5 atoms): 5 to 7 s each on 8 vCPUs (AMD EPYC, AMD EPYC 9755).", "HSE06-D3(BJ) single point of a molecule in our DFT code, with a search for lower electronic states, 2 runs (2 to 5 atoms): 10 to 16 s each on 8 vCPUs (AMD EPYC, AMD EPYC 9755).", "ωB97M-V single point of a molecule in our DFT code, with a search for lower electronic states, 2 runs (2 to 5 atoms): 42 to 53 s each on 8 vCPUs (AMD EPYC, AMD EPYC 9755).", "rev-vdW-DF2 single point in our DFT code, with a search for lower electronic states (144 atoms): 107 s on 16 vCPUs (Intel Xeon 6975P-C).", "RPBE single point in our DFT code, with a search for lower electronic states (144 atoms): 127 s on 16 vCPUs (Intel Xeon).", "HSE06-D3(BJ) single point in our DFT code, with a search for lower electronic states (144 atoms): 20 s on one H100.", "ωB97M-V single point in our DFT code, with a search for lower electronic states (144 atoms): 81 s on one H100.", "rev-vdW-DF2 single points on 4 structures in our DFT code, with a search for lower electronic states (149 atoms): 475 s on 16 vCPUs (Intel Xeon 6975P-C).", "RPBE single points on 4 structures in our DFT code, with a search for lower electronic states (149 atoms): 344 s on 16 vCPUs (Intel Xeon).", "HSE06-D3(BJ) single points on 4 structures in our DFT code, with a search for lower electronic states (149 atoms): 81 s on one H100.", "ωB97M-V single points on 4 structures in our DFT code, with a search for lower electronic states (149 atoms): 342 s on one H100.", "r²SCAN+rVV10 force constants by finite differences in our DFT code, 5 runs (144 to 149 atoms): 551 to 2,092 s each on 16 vCPUs (AMD EPYC, Intel Xeon).", "r²SCAN+rVV10 force constants by finite differences in our DFT code, 2 runs (2 to 5 atoms): 27 to 58 s each on 8 vCPUs (AMD EPYC, AMD EPYC 9755)."]}